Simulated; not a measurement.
{"formula": "NaPt2S3", "space_group": "P6_3mc", "property": "relaxed structure and formation energy", "method": {"name": "r²SCAN", "program": "our DFT code", "known_error": "On compounds other than oxides and halides in our tests, it missed measured formation enthalpies by 0.06 eV per atom and volumes by 1.6% on average. Its competing phases and elements may have used any of our builds. Put on one zero, their energies agreed within 0.13 meV per atom in nine of ten, but about one magnetic run in fifty ended in another state."}, "notes": ["A learned potential took the relaxation's first steps, and DFT finished it. No distortion of lower symmetry was looked for, except any that an order of spins or orbitals brings, so the crystal may be unstable against one.", "The values with spin–orbit coupling rest on a further run, with no atom moved. All the others leave it out. In our tests on six compounds, our DFT code and VASP differed by 0.01 eV per atom on average in the coupling's effect on the formation energy.", "The hull is built from a list of measured and predicted phases of these elements, in the same method. Most of those were relaxed by a learned potential and then loosely by DFT, which in a few left the potential's cell as it was.", "In our tests the cohesive energies of 22 transition metals missed by 0.4 eV per atom on average, and a compound carries its elements' errors in proportion.", "A label such as Na1 counts that element's sites, in the structure's order.", "The formation energy is relative to bcc Na, fcc Pt and orthorhombic S₈.", "The gap in r²SCAN is typically 20 to 30% too narrow, by our tests."], "structure": {"cell": {"a": 7.085, "c": 11.348}, "sites": [["Na", "2a", 0, 0, 0], ["Na", "2b", "1/3", "2/3", 0.0917], ["Pt", "2b", "1/3", "2/3", 0.7908], ["Pt", "6c", 0.1658, 0.8342, 0.2987], ["S", "6c", 0.1599, 0.8401, 0.6925], ["S", "6c", 0.4992, 0.5008, 0.3993]], "relaxed_in": "r²SCAN", "before_relaxation": {"source": "a guess, made by putting other elements into another crystal's structure, and relaxing or resizing it with learned potentials", "space_group": "P6_3mc", "cell": {"a": 7.109, "c": 11.092}, "sites": [["Na", "2a", 0, 0, 0], ["Na", "2b", "1/3", "2/3", 0.0936], ["Pt", "2b", "1/3", "2/3", 0.7923], ["Pt", "6c", 0.1659, 0.8341, 0.299], ["S", "6c", 0.1609, 0.8391, 0.6915], ["S", "6c", 0.4983, 0.5017, 0.4021]]}}, "values": {"formation_energy_eV_per_atom": -0.738, "energy_above_hull_meV_per_atom": 0, "cohesive_energy_eV_per_atom": 4.29, "band_gap_eV": 1.46, "gap_is_direct": false, "least_direct_gap_eV": 1.51, "density_g_per_cm3": 6.86, "volume_Å3_per_atom": 20.55, "magnetic_order": "none", "formation_energy_with_spin_orbit_eV_per_atom": -0.724, "band_gap_with_spin_orbit_eV": 1.38, "least_direct_gap_with_spin_orbit_eV": 1.4, "dimensions_of_bonding": 3, "is_polar": true, "nearest_neighbours_Å": {"Pt–S": 2.33, "Na–S": 2.94}, "neighbours": {"Na1": "3 S at 2.94 Å [NaS₃, with angles of 71°]", "Na2": "3 S at 3.00 Å [NaS₃, with angles of 73°]", "Pt1": "6 S at 2.40 Å [PtS₆ octahedron, angles 82 to 100°]", "Pt2": "4 S (2 at 2.33 and 2 at 2.34 Å) [PtS₄ square, angles 84 to 98°]", "S1": "3 Pt (2 at 2.33 and 1 at 2.40 Å) and 1 Na at 2.94 Å", "S2": "3 Pt (2 at 2.34 and 1 at 2.40 Å) and 1 Na at 3.00 Å"}, "shortest_distances_of_other_pairs_Å": {"Na–Pt": 3.06, "Pt–Pt": 3.52}, "lowest_mixture_of_other_formulas": [{"formula": "Na2Pt3S4", "space_group": "Immm", "share_of_atoms": 0.75, "formation_energy_eV_per_atom": -0.82, "structure_is_from": "our own calculations"}, {"formula": "PtS2", "space_group": "P-3m1", "share_of_atoms": 0.25, "formation_energy_eV_per_atom": -0.45, "structure_is_from": "the Materials Project"}], "energy_above_that_mixture_meV_per_atom": -11}, "notes_on_the_results": {"notes": ["Through its 3 S, Na1 shares edges with 3 Pt, and corners with 3 Pt. Through its 3 S, Na2 shares a face with 1 Pt, and corners with 6 Pt. Through its 6 S, Pt1 shares a face with 1 Na, edges with 6 Pt, and corners with 3 Na. Through its 4 S, Pt2 shares edges with 1 Na and 2 Pt, and corners with 2 Na and 4 Pt (Pt–S–Pt 98 to 99°).", "The strongest bonds, judged by their lengths, form a three-dimensional network only if contacts that aren't among the listed neighbours are counted too, of which the shortest is Na–Pt at 3.06 Å.", "Another structure of this formula, one built by analogy with a form of KPt₂S₃, in space group R-3m, lies 8 meV per atom above the crystal.", "The relaxed crystal is itself among the listed phases, one built by analogy with a form of NaPt₂Se₃.", "No moments survive from a start with parallel spins.", "The band gap is indirect, from a point near k = (0.22, 0.22, 0) to M. At their nearest, the two edges' k-points lie 0.26 Å⁻¹ apart. The least direct gap lies at M. Here k is in the reciprocal axes of the conventional cell."]}, "run_times": {"relaxation_and_ground_state": ["The learned potential PET-MAD, first guess at the structure, which DFT may not use (24 atoms): 16 s on 4 vCPUs (Intel Xeon).", "Our DFT code, r²SCAN single point, 3 runs (24 atoms): from 42 s (18 k-points) to 2.2 min (108 k-points) on 4 vCPUs (Intel Xeon), summing to 3.6 min.", "Our DFT code, r²SCAN relaxation (24 atoms, 32 k-points, 5 steps): 19 s on 16 vCPUs (Intel Xeon).", "Our DFT code, r²SCAN single point with band energies, 2 runs (24 atoms, 32 k-points): 22 s (bands at 23 k-points) and 23 s (bands at 32 k-points) on 16 vCPUs (Intel Xeon).", "Our DFT code, r²SCAN+SOC single point with band energies (24 atoms, 18 k-points, bands at 10 k-points): 40 s on 16 vCPUs (Intel Xeon).", "Together these used 43 vCPU-minutes."]}}